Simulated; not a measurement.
{"material": "amorphous SiO₂/largely crystalline HfO₂ with an oxide layer of 50% Dy and 50% Sr", "family": "dipole layers between amorphous silica and largely crystalline hafnia", "design": {"dopant": "Dy", "codopant": "Sr", "share": 50}, "added_cations_1e14_per_cm2": {"Dy": 3.63, "Sr": 3.63}, "method": "Learned potentials made this structure. NEP89 quenched the two films, and PET-MAD relaxed them, and then, with every mass set to 25 u, melted the middle of the stack at 5000 K, held it at 3200 K for 4.5 ps, cooled it to 1400 K in 9 ps and then to 100 K, and relaxed it. r²SCAN in our DFT code at 500 eV (PAW, Γ point, dipole correction) then relaxed it for up to 12 steps, towards 0.12 eV/Å. Atoms tagged 0 stayed where the potentials put them, and those tagged 2 moved as one body. The undoped stacks' and crystalline oxides' values were calculated beforehand in our DFT code, with the same PAW files. A threshold shift is the vacuum step of a blank, which is the same stack with a layer of HfO₂, less this stack's. The learned potential is poor for open 4f shells, so it melted Y in place of Dy, and only the DFT relaxation tells the two apart. There Dy is trivalent, with its 4f electrons held in the core, so their levels are left out of the gap.", "check_against_measurements": "This method missed its check: for six elements, differences between mean shifts were 0.32 V off, where 0.25 was allowed and predicting no change gives 0.44. That supports a large change's direction, and not its size. The other quantities are unchecked. Measured with Dy alone, in other stacks: about −0.25 V from a 1 nm cap, of which an unknown share reached the interface (Van Elshocht et al., Journal of Vacuum Science and Technology B 27, 209, 2009). Measured with Sr alone, in other stacks: the most negative of five caps of unknown dose (Kirsch et al., Applied Physics Letters, 2008), whose shifts were 0.25 to 0.6 V in size (Sivasubramani et al., VLSI Symposium 2007).", "limits": "There is no silicon channel, gate metal or fixed charge, and the layer was put at the interface by hand. The potentials have no explicit long-range electrostatics. PET-MAD's energies favour large dipoles more than r²SCAN's do, so it probably exaggerates differences between layers. The slab's free faces can set its gap. The melt's height is fixed by an assumed volume for each oxide, which the added thickness mostly repeats.", "note": "This is one small glass. Its step scatters from glass to glass by 0.6 to 1.2 V, depending on the layer, so only the mean of many is a prediction. A state's shares are as our DFT code divides it among the atoms, and another division would give other shares.", "caution": "Some of these results are doubtful; see the notes after them.", "zero_of_the_shifts": "The blank only adds HfO₂ to HfO₂, which should shift nothing, yet its vacuum step lies 0.26 ± 0.05 V from that of the stack with no layer, for an unknown cause. So the zero of these shifts is unsure by about that much, and those from the blank were mostly more negative than the measured ones.", "threshold_shift_of_all_cells_V": {"mean": -0.905, "standard_error": 0.085, "cells": 127, "mean_from_the_stack_with_no_layer": -0.65}, "r2SCAN": {"vacuum_step_hafnia_less_silica_eV": -0.411, "slab_gap_eV": 4.128, "highest_filled_state_shares": {"Si": 0.0, "O": 0.95, "Hf": 0.04, "Dy": 0.0, "Sr": 0.0}, "lowest_empty_state_shares": {"Si": 0.11, "O": 0.68, "Hf": 0.03, "Dy": 0.11, "Sr": 0.07}, "threshold_shift_V": -1.506, "largest_force_left_eV_per_angstrom": 0.092, "dopants": {"Dy": {"effective_coordination_number": 4.52, "oxygen_bond_angstrom": 2.215, "share_of_its_oxygens_on_Si": 0.55, "share_of_its_oxygens_on_Hf": 0.4}, "Sr": {"effective_coordination_number": 5.28, "oxygen_bond_angstrom": 2.507, "share_of_its_oxygens_on_Si": 0.59, "share_of_its_oxygens_on_Hf": 0.41}}, "Si_O_Si_bridges": 42, "oxygens_on_one_Si": 12, "O_O_bonds": 0}, "structure_from_the_learned_potentials": {"cell_angstrom": [10.5, 10.5, 29.0], "elements": "Si Si O O Si O Si O O O O O Si O O O Si O O O O Si O O Si O O O O O Si O O O O O O Si O O Si O O O Si O O O O O O Si O Si O O O Si O Si Si O Si Si Si Si Si O Si O Si O O O O Hf O Hf O O Hf O O Hf Hf Hf O Hf Hf O Hf O O O O O O O O Hf Hf O O O Hf Hf O Hf O O O O O Hf O O Hf Hf O O O Hf O O O O O Hf O O O Hf Hf O O O O Hf Hf Hf O O O O O Dy O O O O O Dy O Dy Sr O O Dy Sr Sr Sr O", "tags": "111011001010100101001111001110011000111011100111001000000111101000000110222122221111121121111222212122212212221121122211112111211122212211212121111111111111111111", "positions_angstrom": [[10.323, 8.803, 16.037], [8.558, 4.452, 12.818], [1.856, 6.238, 12.569], [8.092, 8.083, 7.679], [0.268, 3.056, 8.958], [0.582, 7.43, 16.356], [3.524, 4.917, 7.704], [3.116, 3.634, 6.76], [3.402, 8.146, 13.468], [4.098, 6.416, 5.213], [4.253, 3.432, 11.509], [0.769, 2.7, 5.784], [3.39, 6.597, 12.943], [2.774, 8.664, 6.183], [2.64, 6.227, 7.346], [7.348, 1.549, 9.843], [5.498, 5.743, 5.845], [1.701, 3.131, 11.704], [1.29, 6.825, 5.257], [4.812, 10.078, 5.777], [5.335, 10.362, 10.329], [4.449, 4.806, 10.639], [7.3, 4.04, 13.648], [3.071, 1.2, 10.42], [6.309, 0.128, 5.971], [5.06, 5.32, 7.351], [7.093, 7.092, 14.034], [4.23, 6.123, 11.565], [3.485, 4.729, 9.331], [6.863, 2.955, 7.414], [2.055, 2.389, 6.74], [4.974, 1.907, 8.802], [8.396, 4.892, 11.221], [10.346, 6.828, 7.598], [1.585, 2.335, 8.298], [8.13, 5.674, 8.692], [9.128, 8.333, 14.925], [6.819, 0.34, 10.851], [6.935, 0.689, 12.394], [6.619, 6.899, 5.789], [0.28, 2.278, 11.774], [10.247, 2.174, 10.246], [9.517, 7.562, 9.997], [3.594, 10.123, 8.212], [2.75, 7.057, 5.952], [9.344, 5.837, 13.386], [5.99, 4.768, 10.118], [7.88, 9.633, 10.507], [6.418, 1.572, 5.212], [9.166, 7.465, 5.357], [0.457, 0.943, 12.562], [3.431, 10.082, 6.605], [10.021, 4.987, 5.846], [7.791, 7.989, 6.072], [2.642, 0.963, 6.242], [6.151, 4.342, 5.238], [6.517, 0.387, 7.556], [8.635, 7.286, 13.765], [8.911, 8.226, 12.432], [4.197, 0.605, 9.397], [3.125, 2.258, 11.664], [9.66, 3.036, 7.767], [7.355, 5.567, 10.14], [9.029, 7.041, 8.518], [10.364, 6.546, 5.987], [6.956, 3.012, 5.781], [6.589, 1.735, 8.441], [8.534, 3.008, 5.385], [9.867, 3.431, 6.192], [9.85, 3.443, 12.587], [8.292, 8.172, 10.93], [7.341, 9.453, 5.518], [5.984, 7.358, 23.782], [8.376, 9.107, 21.775], [3.176, 0.357, 23.73], [5.482, 3.849, 18.383], [5.655, 2.108, 21.971], [9.793, 0.354, 22.26], [5.983, 0.358, 23.782], [3.127, 9.109, 21.773], [0.339, 7.254, 18.46], [1.274, 2.111, 18.076], [6.735, 2.127, 18.068], [2.794, 2.159, 19.639], [0.147, 3.907, 18.247], [7.128, 9.107, 23.36], [1.703, 3.867, 19.857], [8.037, 2.018, 19.715], [4.542, 7.358, 22.256], [6.197, 3.671, 16.19], [2.852, 9.09, 19.685], [1.364, 9.13, 18.251], [7.71, 1.118, 15.278], [5.655, 5.607, 21.97], [3.126, 2.109, 21.773], [0.734, 0.354, 23.786], [3.126, 5.611, 21.773], [6.94, 3.804, 19.88], [8.424, 3.859, 23.734], [8.022, 5.568, 19.665], [1.88, 5.605, 23.36], [5.983, 3.859, 23.784], [0.404, 9.106, 21.972], [4.088, 8.923, 18.111], [7.129, 5.607, 23.361], [1.879, 2.105, 23.36], [4.142, 5.527, 18.062], [7.128, 2.107, 23.361], [0.734, 3.856, 23.788], [3.175, 3.857, 23.729], [6.995, 7.368, 19.906], [4.287, 7.299, 20.109], [8.376, 2.109, 21.776], [5.512, 7.332, 18.382], [1.771, 7.259, 19.884], [3.176, 7.358, 23.732], [9.792, 7.355, 22.261], [4.543, 3.859, 22.256], [1.716, 0.41, 19.935], [9.489, 3.736, 19.989], [4.189, 0.33, 20.108], [2.873, 5.523, 19.662], [0.404, 5.606, 21.974], [9.191, 1.769, 18.046], [9.462, 5.712, 18.314], [9.548, 7.634, 20.026], [0.403, 2.106, 21.976], [7.994, 2.606, 16.494], [4.272, 3.891, 20.123], [9.545, 9.281, 17.431], [0.736, 7.355, 23.785], [1.88, 9.104, 23.359], [9.792, 3.855, 22.261], [0.695, 9.931, 15.277], [8.425, 7.358, 23.735], [8.425, 0.356, 23.733], [6.964, 0.3, 19.906], [8.035, 9.097, 19.616], [4.543, 0.359, 22.258], [0.301, 0.38, 18.489], [5.654, 9.108, 21.97], [6.754, 9.015, 17.959], [8.376, 5.61, 21.775], [6.682, 5.585, 18.117], [4.122, 2.261, 18.125], [5.964, 5.539, 15.089], [9.61, 3.735, 16.478], [7.111, 7.086, 10.72], [9.521, 0.238, 20.062], [3.406, 1.462, 13.017], [0.546, 4.549, 9.472], [5.33, 0.336, 18.296], [5.333, 7.185, 16.31], [0.451, 5.369, 11.378], [5.62, 1.975, 14.075], [4.495, 0.07, 15.286], [3.99, 5.662, 14.159], [2.788, 10.164, 14.169], [2.896, 6.704, 16.178], [9.096, 0.132, 13.618], [6.391, 9.131, 15.471], [1.472, 5.539, 17.989]]}, "structure_after_r2SCAN": {"cell_angstrom": [10.5, 10.5, 29.0], "elements": "Si Si O O Si O Si O O O O O Si O O O Si O O O O Si O O Si O O O O O Si O O O O O O Si O O Si O O O Si O O O O O O Si O Si O O O Si O Si Si O Si Si Si Si Si O Si O Si O O O O Hf O Hf O O Hf O O Hf Hf Hf O Hf Hf O Hf O O O O O O O O Hf Hf O O O Hf Hf O Hf O O O O O Hf O O Hf Hf O O O Hf O O O O O Hf O O O Hf Hf O O O O Hf Hf Hf O O O O O Dy O O O O O Dy O Dy Sr O O Dy Sr Sr Sr O", "tags": "111011001010100101001111001110011000111011100111001000000111101000000110222122221111121121111222212122212212221121122211112111211122212211212121111111111111111111", "positions_angstrom": [[10.221, 8.404, 15.943], [8.466, 4.215, 12.735], [1.898, 6.048, 12.632], [8.092, 8.083, 7.679], [0.26, 3.022, 8.964], [0.371, 6.969, 16.247], [3.524, 4.917, 7.704], [3.116, 3.634, 6.76], [3.536, 7.876, 13.513], [4.098, 6.416, 5.213], [4.19, 3.265, 11.48], [0.769, 2.7, 5.784], [3.462, 6.345, 12.946], [2.774, 8.664, 6.183], [2.64, 6.227, 7.346], [7.351, 1.498, 9.833], [5.498, 5.743, 5.845], [1.63, 2.939, 11.752], [1.29, 6.825, 5.257], [4.812, 10.078, 5.777], [5.321, 10.329, 10.315], [4.449, 4.632, 10.61], [7.223, 3.759, 13.558], [3.02, 1.102, 10.39], [6.309, 0.128, 5.971], [5.06, 5.32, 7.351], [6.981, 6.714, 13.968], [4.257, 5.944, 11.537], [3.479, 4.648, 9.307], [6.863, 2.955, 7.414], [2.055, 2.389, 6.74], [4.972, 1.894, 8.813], [8.344, 4.734, 11.164], [10.346, 6.828, 7.598], [1.585, 2.335, 8.298], [8.13, 5.674, 8.692], [9.003, 8.025, 14.842], [6.819, 0.272, 10.819], [6.955, 0.583, 12.361], [6.619, 6.899, 5.789], [0.206, 2.066, 11.727], [10.238, 2.056, 10.179], [9.471, 7.547, 9.995], [3.594, 10.123, 8.212], [2.75, 7.057, 5.952], [9.283, 5.591, 13.325], [5.986, 4.594, 10.067], [7.82, 9.528, 10.465], [6.418, 1.572, 5.212], [9.166, 7.465, 5.357], [0.356, 0.7, 12.456], [3.431, 10.082, 6.605], [10.021, 4.987, 5.846], [7.791, 7.989, 6.072], [2.642, 0.963, 6.242], [6.151, 4.342, 5.238], [6.517, 0.387, 7.556], [8.502, 7.003, 13.691], [8.739, 8.025, 12.417], [4.193, 0.586, 9.398], [3.067, 2.089, 11.686], [9.66, 3.036, 7.767], [7.324, 5.454, 10.1], [9.029, 7.041, 8.518], [10.364, 6.546, 5.987], [6.956, 3.012, 5.781], [6.589, 1.735, 8.441], [8.534, 3.008, 5.385], [9.867, 3.431, 6.192], [9.771, 3.221, 12.529], [8.197, 8.06, 10.896], [7.341, 9.453, 5.518], [5.704, 6.818, 23.647], [8.097, 8.567, 21.64], [2.897, -0.183, 23.594], [5.234, 3.329, 18.244], [5.376, 1.568, 21.836], [9.514, -0.186, 22.125], [5.704, -0.182, 23.647], [2.847, 8.568, 21.637], [0.105, 6.694, 18.333], [1.062, 1.568, 17.931], [6.491, 1.612, 17.942], [2.552, 1.622, 19.501], [-0.089, 3.356, 18.145], [6.848, 8.567, 23.224], [1.443, 3.33, 19.72], [7.754, 1.507, 19.607], [4.262, 6.818, 22.12], [6.011, 3.166, 16.051], [2.593, 8.567, 19.557], [1.089, 8.603, 18.166], [7.551, 0.661, 15.208], [5.376, 5.067, 21.835], [2.846, 1.569, 21.638], [0.455, -0.186, 23.65], [2.846, 5.071, 21.638], [6.672, 3.312, 19.739], [8.145, 3.318, 23.599], [7.779, 5.063, 19.522], [1.6, 5.065, 23.225], [5.704, 3.319, 23.649], [0.125, 8.566, 21.837], [3.822, 8.398, 17.979], [6.849, 5.067, 23.225], [1.6, 1.565, 23.225], [3.914, 5.012, 17.914], [6.849, 1.566, 23.225], [0.454, 3.316, 23.653], [2.895, 3.317, 23.593], [6.718, 6.841, 19.786], [4.015, 6.763, 19.969], [8.096, 1.568, 21.641], [5.263, 6.831, 18.261], [1.506, 6.712, 19.762], [2.896, 6.818, 23.596], [9.512, 6.815, 22.125], [4.263, 3.318, 22.121], [1.449, -0.111, 19.84], [9.22, 3.229, 19.881], [3.919, -0.194, 19.945], [2.626, 4.989, 19.524], [0.124, 5.065, 21.838], [8.986, 1.342, 17.988], [9.228, 5.158, 18.167], [9.264, 7.086, 19.858], [0.124, 1.566, 21.84], [7.81, 2.128, 16.422], [4.012, 3.361, 19.979], [9.35, 8.952, 17.232], [0.456, 6.815, 23.65], [1.601, 8.564, 23.224], [9.512, 3.315, 22.126], [0.674, 9.472, 15.179], [8.146, 6.818, 23.6], [8.146, -0.184, 23.598], [6.673, -0.214, 19.764], [7.747, 8.587, 19.521], [4.264, -0.181, 22.122], [0.047, -0.122, 18.399], [5.375, 8.568, 21.834], [6.525, 8.506, 17.838], [8.096, 5.069, 21.64], [6.464, 5.084, 17.926], [3.877, 1.759, 17.979], [5.916, 5.141, 15.111], [9.451, 3.202, 16.312], [7.031, 6.962, 10.679], [9.23, -0.29, 19.939], [3.329, 1.218, 13.0], [0.529, 4.492, 9.528], [5.065, -0.172, 18.11], [5.111, 6.772, 16.209], [0.472, 5.114, 11.519], [5.528, 1.673, 14.037], [4.402, -0.228, 15.361], [3.997, 5.286, 14.081], [2.758, 9.852, 14.178], [2.69, 6.17, 16.04], [9.064, -0.153, 13.604], [6.218, 8.703, 15.37], [1.238, 4.999, 17.847]]}, "notes_on_the_results": {"known_limit": "Where our DFT code holds a lanthanide's 4f shell in the core, it uses pslibrary's PAW files with an added f projector. That projector was set by agreement with VASP, so a repeat in VASP isn't wholly independent. "}, "run_times": ["melt and quench of 2 cells with the learned potential PET-MAD, 64 runs (162 atoms): 2,756 to 5,917 s each on 4 vCPUs (AMD EPYC, Intel Xeon).", "r²SCAN relaxation in our DFT code, 128 runs (162 atoms): 117 to 657 s each on 16 vCPUs (AMD EPYC, Intel Xeon).", "HSE06 single point in our DFT code, 3 runs (162 atoms): 577 to 1,061 s each on 16 vCPUs (AMD EPYC, Intel Xeon)."]}